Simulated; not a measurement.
{"formula": "Ba2B10O17", "space_group": "P-1", "property": "an insulator's quasiparticle gap, as photoemission measures it", "method": {"name": "G₀W₀, starting from the crystal as relaxed in r²SCAN", "program": "dft", "settings": {"start": "HSE06"}, "as_run": ["G₀W₀ from HSE06, by the DFT code, on the structure that r²SCAN relaxed in the DFT code, with the screening's full dependence on frequency and without spin–orbit coupling or phonons."], "by_quantity": ["band gap, least direct gap: G₀W₀ from HSE06"], "in_general": "One step of many-body perturbation theory corrects a starting functional's band edges for screened exchange and correlation. Excitons, phonons and spin–orbit coupling, which usually lower absorption edges, are left out. Started from r²SCAN it averaged 0.1 eV above 24 simple solids' measured gaps, and started from HSE06 0.3, scattering by 0.2. From r²SCAN, shallow filled d levels left gaps too narrow, by 1.4 eV in CuCl and 0.5 in ZnO, probably partly because our basis is incomplete. The DFT code calculates the quasiparticle levels. Our own scripts extrapolate them in plane waves and k-points, interpolate the corrections onto the crystal's denser bands, and for heavy atoms may estimate spin–orbit coupling from its effect in r²SCAN."}, "notes": ["G₀W₀ from HSE06, by the DFT code, on the structure that r²SCAN relaxed in the DFT code, with the screening's full dependence on frequency and without spin–orbit coupling or phonons."], "caution": "Some of these results are doubtful; see the notes after them.", "values": {"band_gap_by_G₀W₀_from_HSE06_in_eV": 9.47, "least_direct_gap_by_G₀W₀_from_HSE06_in_eV": 9.56, "excess_of_the_least_direct_gap_over_the_band_gap_by_G₀W₀_from_HSE06_in_eV": 0.09}, "structure": {"cell": {"a": 6.732, "b": 9.926, "c": 10.116, "alpha": 76.09, "beta": 82.74, "gamma": 72.88}, "sites": [["Ba", "2i", 0.2279, 0.4775, 0.2097], ["Ba", "2i", 0.2477, 0.0219, 0.278], ["B", "2i", 0.0142, 0.7686, 0.4742], ["B", "2i", 0.1356, 0.2497, 0.9798], ["B", "2i", 0.2164, 0.7069, 0.8839], ["B", "2i", 0.2365, 0.5045, 0.5308], ["B", "2i", 0.247, 0.1071, 0.6979], ["B", "2i", 0.2698, 0.9905, 0.9532], ["B", "2i", 0.2727, 0.7991, 0.6299], ["B", "2i", 0.3008, 0.3894, 0.7828], ["B", "2i", 0.3577, 0.2436, 0.4765], ["B", "2i", 0.5038, 0.729, 0.0108], ["O", "2i", 0.0509, 0.1337, 0.6602], ["O", "2i", 0.0706, 0.6654, 0.9774], ["O", "2i", 0.1343, 0.0976, 0.0087], ["O", "2i", 0.121, 0.6242, 0.4482], ["O", "2i", 0.1603, 0.3117, 0.8327], ["O", "2i", 0.1564, 0.7767, 0.7538], ["O", "2i", 0.1668, 0.2311, 0.4301], ["O", "2i", 0.1674, 0.8293, 0.5153], ["O", "2i", 0.2491, 0.498, 0.6675], ["O", "2i", 0.2949, 0.2629, 0.0552], ["O", "2i", 0.3216, 0.0087, 0.8155], ["O", "2i", 0.3642, 0.8659, 0.0396], ["O", "2i", 0.3462, 0.3953, 0.4693], ["O", "2i", 0.3976, 0.1577, 0.6145], ["O", "2i", 0.4157, 0.6702, 0.9194], ["O", "2i", 0.4742, 0.8022, 0.6258], ["O", "2i", 0.469, 0.374, 0.8519]], "relaxed_in": "r²SCAN", "starting_structure": "a measured one from the Crystallography Open Database"}, "notes_on_the_results": {"notes": ["Band gap by G₀W₀: 9.47 eV, indirect, from the zone-boundary point k = (0.5, 0, 0) to Γ. The least direct gap is 9.56 eV, at Γ. Here k is in the reciprocal axes of the conventional cell.", "In HSE06, G₀W₀'s two edge states lie 7.63 eV apart. With bare exact exchange in place of HSE06's exchange and correlation they would lie 16.2 eV apart, so screening takes back 6.7 eV. The quasiparticles' weights Z are 0.83 at the top and 0.89 at the bottom.", "Convergence: 12 k-points, with the screening and the empty bands cut off at 100 eV, give an unconverged 8.75 eV. Extrapolating the mesh, from 4 and 12 points, changes that by 0.00 eV. Extrapolating the basis, by runs with harder PAW files and cutoffs of up to 260 eV on a coarser mesh, from r²SCAN, and by a remainder that is fitted to higher cutoffs in small cells, changes it by +0.73 eV. An edge lies between the mesh's points, where the correction is interpolated. The numerical error is about ±0.11 eV, mostly from the basis.", "Spin–orbit coupling changes r²SCAN's gap by under 0.02 eV."], "on_the_method": {"caveats": ["An edge lies between the mesh's points, where the correction is interpolated. The numerical error is about ±0.11 eV, mostly from the basis."], "uncertainty_of_the_calculation": {"band gap": "0.11 eV"}}}, "run_times": {"this_calculation": ["G₀W₀@HSE06 quasiparticle energies with their ground state (58 atoms, 4 k-points, 1,573 bands, 100 eV screening cutoff): 63 s on 16 vCPUs (AMD EPYC).", "G₀W₀@HSE06 quasiparticle energies with their ground state (58 atoms, 12 k-points, 1,573 bands, 100 eV screening cutoff): 2.9 min on 60 vCPUs (AMD EPYC).", "G₀W₀@r²SCAN quasiparticle energies with their ground state (58 atoms, 2 k-points, 1,573 bands, 100 eV screening cutoff): 60 s on 4 vCPUs (Intel Xeon).", "G₀W₀@r²SCAN quasiparticle energies with their ground state, 2 runs (58 atoms, 2 k-points): 30 s (1,681 bands, 105 eV screening cutoff) and 1.8 min (3,165 bands, 165 eV screening cutoff) on 16 vCPUs (AMD EPYC).", "G₀W₀@r²SCAN quasiparticle energies with their ground state (58 atoms, 2 k-points, 6,111 bands, 260 eV screening cutoff): 3.8 min on 60 vCPUs (AMD EPYC).", "r²SCAN single point with band energies (58 atoms, 18 k-points, bands at 5 k-points): 10 s on 16 vCPUs (AMD EPYC).", "r²SCAN+SOC single point with band energies (58 atoms, 18 k-points, with a search for the band edges over many further k-points): 56 s on 16 vCPUs (AMD EPYC).", "Together these used 8.0 vCPU-hours."]}}